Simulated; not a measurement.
{"series": "Responses to fields and strains: HfO2 with n Ti on cation sites, in a cell of 32 formula units, as a (001) film at +2% strain", "what_changes": "the number n", "about": "These values are gathered from the members' own records, and the series may have further members that aren't given here. A pair of members is compared in the methods that have both. The methods disagree on it if two put it in opposite orders, each by more than any stated margin, and it's otherwise too close to tell if one is within that margin. Signs are counted likewise. A percentage is null where the mean size is within the margin. Agreement between methods doesn't show that they're right.", "quantities": [{"quantity": "the polar phase's static permittivity normal to the film", "methods_and_checks": ["DFT, for one domain at 0 K, from structures that the learned potential PET-MAD proposed. Each functional has its own relaxations. Against measurements, the static permittivity of stress-free cells in r²SCAN+rVV10 had errors of −31 to +145% (8 values) in HfO2 and its alloys and −11 to +27% (6 values) in ZrO2 and its alloys."], "members": [{"member": "n = 0 (Hf32O64)", "r²SCAN+rVV10": 23.1, "r²SCAN": 24.3, "PBEsol": 24.2, "LDA": 22.4}, {"member": "n = 2 (Hf30Ti2O64)", "r²SCAN+rVV10": 26.1, "r²SCAN": 27.9, "PBEsol": 27.4, "LDA": 25.5}, {"member": "n = 4 (Hf28Ti4O64)", "r²SCAN+rVV10": 33.7, "PBEsol": 34.2, "LDA": 29.1}], "agreement": {"margin": 0.3, "all methods": {"on_each_member's_sign": {"agree": 3, "disagree": 0}, "on_each_pair's_order": {"agree": 3, "disagree": 0}}, "PBEsol against r²SCAN+rVV10": {"on_each_member's_sign": {"agree": 3, "disagree": 0}, "on_each_pair's_order": {"agree": 3, "disagree": 0}, "mean_difference": 0.967, "mean_absolute_difference_as_percent_of_the_mean_size": 3.5, "mean_absolute_difference_in_changes_between_members_as_percent_of_their_mean_size": 7.5}, "LDA against r²SCAN+rVV10": {"on_each_member's_sign": {"agree": 3, "disagree": 0}, "on_each_pair's_order": {"agree": 3, "disagree": 0}, "mean_difference": -1.97, "mean_absolute_difference_as_percent_of_the_mean_size": 7.1, "mean_absolute_difference_in_changes_between_members_as_percent_of_their_mean_size": 37.7}, "r²SCAN against r²SCAN+rVV10": {"on_each_member's_sign": {"agree": 2, "disagree": 0}, "on_each_pair's_order": {"agree": 1, "disagree": 0}, "mean_difference": 1.5, "mean_absolute_difference_as_percent_of_the_mean_size": 6.1, "mean_absolute_difference_in_changes_between_members_as_percent_of_their_mean_size": 20.0}}}, {"quantity": "the polar phase's e33, in C/m²", "methods_and_checks": ["DFT, for one domain at 0 K, from structures that the learned potential PET-MAD proposed. Each functional has its own relaxations. Signs are for an axis along the polarisation, as counted from the fluorite structure. This quantity wasn't checked against measurements in HfO2 or ZrO2."], "members": [{"member": "n = 0 (Hf32O64)", "r²SCAN+rVV10": -2.03, "r²SCAN": -2.03, "PBEsol": -1.98, "LDA": -2.03}, {"member": "n = 2 (Hf30Ti2O64)", "r²SCAN+rVV10": -2.21, "r²SCAN": -2.28, "PBEsol": -2.13, "LDA": -2.39}, {"member": "n = 4 (Hf28Ti4O64)", "r²SCAN+rVV10": -3.13, "PBEsol": -2.82, "LDA": -2.75}], "agreement": {"margin": 0.015, "all methods": {"on_each_member's_sign": {"agree": 3, "disagree": 0}, "on_each_pair's_order": {"agree": 3, "disagree": 0}}, "PBEsol against r²SCAN+rVV10": {"on_each_member's_sign": {"agree": 3, "disagree": 0}, "on_each_pair's_order": {"agree": 3, "disagree": 0}, "mean_difference": 0.147, "mean_absolute_difference_as_percent_of_the_mean_size": 6.0, "mean_absolute_difference_in_changes_between_members_as_percent_of_their_mean_size": 23.6}, "LDA against r²SCAN+rVV10": {"on_each_member's_sign": {"agree": 3, "disagree": 0}, "on_each_pair's_order": {"agree": 3, "disagree": 0}, "mean_difference": 0.0667, "mean_absolute_difference_as_percent_of_the_mean_size": 7.6, "mean_absolute_difference_in_changes_between_members_as_percent_of_their_mean_size": 50.9}, "r²SCAN against r²SCAN+rVV10": {"on_each_member's_sign": {"agree": 2, "disagree": 0}, "on_each_pair's_order": {"agree": 1, "disagree": 0}, "mean_difference": -0.035, "mean_absolute_difference_as_percent_of_the_mean_size": 1.7, "mean_absolute_difference_in_changes_between_members_as_percent_of_their_mean_size": 38.9}}}, {"quantity": "the polar phase's d33 with its plane clamped, in pm/V", "methods_and_checks": ["DFT, for one domain at 0 K, from structures that the learned potential PET-MAD proposed. Each functional has its own relaxations. Signs are for an axis along the polarisation, as counted from the fluorite structure. This quantity wasn't checked against measurements in HfO2 or ZrO2."], "members": [{"member": "n = 0 (Hf32O64)", "r²SCAN+rVV10": -5.47, "r²SCAN": -5.44, "PBEsol": -5.57, "LDA": -5.54}, {"member": "n = 2 (Hf30Ti2O64)", "r²SCAN+rVV10": -6.15, "r²SCAN": -6.45, "PBEsol": -6.21, "LDA": -6.89}, {"member": "n = 4 (Hf28Ti4O64)", "note": "Its own record lists a doubt. The polar phase's softest strain has a modulus of 39 GPa in r²SCAN+rVV10, 35 GPa in PBEsol and 58 GPa in LDA, so the constants d that involve it are uncertain.", "r²SCAN+rVV10": -9.0, "PBEsol": -8.41, "LDA": -8.31}], "agreement": {"margin": 0.05, "all methods": {"on_each_member's_sign": {"agree": 3, "disagree": 0}, "on_each_pair's_order": {"agree": 3, "disagree": 0}}, "PBEsol against r²SCAN+rVV10": {"on_each_member's_sign": {"agree": 3, "disagree": 0}, "on_each_pair's_order": {"agree": 3, "disagree": 0}, "mean_difference": 0.143, "mean_absolute_difference_as_percent_of_the_mean_size": 3.6, "mean_absolute_difference_in_changes_between_members_as_percent_of_their_mean_size": 19.5}, "LDA against r²SCAN+rVV10": {"on_each_member's_sign": {"agree": 3, "disagree": 0}, "on_each_pair's_order": {"agree": 3, "disagree": 0}, "mean_difference": -0.04, "mean_absolute_difference_as_percent_of_the_mean_size": 7.3, "mean_absolute_difference_in_changes_between_members_as_percent_of_their_mean_size": 40.5}, "r²SCAN against r²SCAN+rVV10": {"on_each_member's_sign": {"agree": 2, "disagree": 0}, "on_each_pair's_order": {"agree": 1, "disagree": 0}, "mean_difference": -0.135, "mean_absolute_difference_as_percent_of_the_mean_size": 2.8, "mean_absolute_difference_in_changes_between_members_as_percent_of_their_mean_size": 48.5}}}, {"quantity": "the monoclinic phase's static permittivity normal to the film, with its long axis (when stress-free) in the film's plane and its twofold axis in the film's plane", "methods_and_checks": ["DFT, for one domain at 0 K, from structures that the learned potential PET-MAD proposed. Each functional has its own relaxations. Against measurements, the static permittivity of stress-free cells in r²SCAN+rVV10 had errors of −31 to +145% (8 values) in HfO2 and its alloys and −11 to +27% (6 values) in ZrO2 and its alloys."], "members": [{"member": "n = 0 (Hf32O64)", "r²SCAN+rVV10": 19.7, "r²SCAN": 20.2, "PBEsol": 20.9, "LDA": 20.0}, {"member": "n = 2 (Hf30Ti2O64)", "r²SCAN+rVV10": 21.5, "r²SCAN": 22.2, "PBEsol": 22.6, "LDA": 21.5}, {"member": "n = 4 (Hf28Ti4O64)", "r²SCAN+rVV10": 22.9, "r²SCAN": 23.7, "PBEsol": 24.0, "LDA": 22.7}], "agreement": {"margin": 0.2, "all methods": {"on_each_member's_sign": {"agree": 3, "disagree": 0}, "on_each_pair's_order": {"agree": 3, "disagree": 0}}, "r²SCAN against r²SCAN+rVV10": {"on_each_member's_sign": {"agree": 3, "disagree": 0}, "on_each_pair's_order": {"agree": 3, "disagree": 0}, "mean_difference": 0.667, "mean_absolute_difference_as_percent_of_the_mean_size": 3.1, "mean_absolute_difference_in_changes_between_members_as_percent_of_their_mean_size": 9.4}, "PBEsol against r²SCAN+rVV10": {"on_each_member's_sign": {"agree": 3, "disagree": 0}, "on_each_pair's_order": {"agree": 3, "disagree": 0}, "mean_difference": 1.13, "mean_absolute_difference_as_percent_of_the_mean_size": 5.3, "mean_absolute_difference_in_changes_between_members_as_percent_of_their_mean_size": 3.1}, "LDA against r²SCAN+rVV10": {"on_each_member's_sign": {"agree": 3, "disagree": 0}, "on_each_pair's_order": {"agree": 3, "disagree": 0}, "mean_difference": 0.0333, "mean_absolute_difference_as_percent_of_the_mean_size": 0.8, "mean_absolute_difference_in_changes_between_members_as_percent_of_their_mean_size": 15.6}}}]}